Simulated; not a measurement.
{"formula": "MgCN2", "space_group": "R-3m", "property": "doping limits", "method": {"name": "r²SCAN supercells of the charged native defects, at one k-point, corrected for their size, and set against HSE06's band edges", "program": "VASP 6.6.1, with our DFT code for the band edges and the permittivity, and pydefect 0.10.1 for the correction", "known_error": "Where two crystals' limits differed by 0.75 eV or more, the one with the lower value had reached the higher measured carrier density in 26 of 26 p-type pairs, mostly against three oxides, and 36 of 47 n-type ones, and in wide gaps the limits can be too hopeful by 0.7 eV or more."}, "notes": ["The limits are from vacancies of Mg, C and N; the vacancy of a whole CN₂ ion; interstitial Mg, C and N; the antisites N on Mg, N on C, Mg on N and C on N. Net charges are in brackets, with any spin. With its electrons paired, each is taken at its usual charges, or, if it has none, at growing charges of both signs, up to one that is too great for it, and beyond 4 only as far as its ions' full charges lead. Unpaired electrons are tried where one of those states has a level for them. A listed state needn't be the defect's stable one anywhere in the gap, and at a high charge may include carriers that the host traps beside it. No molecular ion was calculated as an interstitial. The supercell has 60 atoms, and its images lie 9.5 Å apart. There, at one mean-value k-point, away from Γ, VASP relaxed 67 defect structures with PBEsol, and then, with r²SCAN, each defect's best at each charge that it held. A relaxation stops, often at its first step in the second functional, once it is predicted to gain under 4 meV more in the first or 8 meV in the second, and that gain is counted. One that runs out of steps may have up to 50 meV left. The size correction (after Kumagai and Oba) uses a static permittivity of 6.1 to 12.1 by axis.", "A limit is the Fermi level at which the first of these native defects costs nothing, and says nothing of whether a dopant dissolves or is shallow.", "The remaining notes are on the crystal's structure and ground state.", "The gap in r²SCAN is typically 20 to 30% too narrow, by our tests."], "caution": "Some of these results are doubtful; see the notes after them.", "values": {"host_band_gap_eV": 5.08, "p_type_limit_above_valence_band_eV": 1.26, "n_type_limit_below_conduction_band_eV": 0.82, "growth_for_these_limits": "the best for each doping", "are_only_lower_bounds": true}, "structure": {"cell": {"a": 3.264, "c": 14.125}, "sites": [["Mg", "3a", 0, 0, 0], ["C", "3b", 0, 0, 0.5], ["N", "6c", 0, 0, 0.4134]], "relaxed_in": "r²SCAN", "starting_structure": "a calculated one from the Materials Project"}, "ground_state": {"method": "r²SCAN", "program": "our DFT code", "energy_above_hull_meV_per_atom": 0, "magnetic_order": "none"}, "notes_on_the_results": {"notes": ["Aligned by the mean electrostatic potential, HSE06's valence-band top lies 0.53 eV below r²SCAN's, and its conduction-band bottom 0.26 eV above r²SCAN's, whose gap is 4.29 eV with the supercell's settings. The chemical potentials are bounded by the crystal's competing phases, calculated in our DFT code with r²SCAN at 0 K, and by N₂ at 1000 K and 1 bar, with free energies from CODATA and the NIST-JANAF tables. Any lower form of its own formula is ignored.", "p-type limit: 1.26 eV, counted from the valence-band top into the gap. With the Fermi level there, the CN₂ vacancy (2+) costs nothing. This is in the growth that favours p-type doping most, with chemical potentials, counted from the elements at 0 K, of −0.96 eV for Mg, 0.00 eV for C and −1.03 eV for N, in equilibrium with elemental C and N₂ gas at 1000 K and 1 bar.", "In that growth, with the Fermi level at the valence-band top, the formation energies, in the order in which the donors would pin it, are −2.53 eV for the CN₂ vacancy (2+), −0.90 eV for the N vacancy (+), −0.46 eV for interstitial Mg (2+), −0.43 eV for Mg on N (3+), 0.17 eV for the CN₂ vacancy (+, spin 1/2), 1.15 eV for Mg on N (2+, spin 1/2), 3.82 eV for interstitial C (4+), 1.38 eV for N on C (+), 4.60 eV for interstitial C (3+, spin 1/2), 1.69 eV for interstitial Mg (+, spin 1/2), 6.09 eV for interstitial N (3+), 5.65 eV for interstitial N (2+, spin 1/2), 3.86 eV for Mg on N (+), 5.05 eV for interstitial N (+) and 8.75 eV for N on Mg (+). Where a defect costs more at a greater charge, by these energies it never takes that charge with the Fermi level in the gap. For a lower form of interstitial N (3+) there is only a rough estimate from PBEsol, by which it would pin the Fermi level later. Around the CN₂ vacancy (2+), its 6 nearest Mg (at first 3.02 Å away) move about 0.25 Å outwards, and its 6 nearest C (at first 3.26 Å away) move about 0.05 Å inwards, counted from where the ion's middle was.", "n-type limit: 0.82 eV, counted from the conduction-band bottom into the gap. With the Fermi level there, the Mg vacancy (2−) costs nothing. This is in the growth that favours n-type doping most, with chemical potentials, counted from the elements at 0 K, of −0.80 eV for Mg, 0.00 eV for C and −1.11 eV for N, in equilibrium with elemental C and solid Mg₃N₂ from the Materials Project.", "In that growth, with the Fermi level at the conduction-band bottom, the formation energies, in the order in which the acceptors would pin it, are −1.63 eV for the Mg vacancy (2−), −0.44 eV for C on N (−), 0.63 eV for interstitial N (3−), 3.08 eV for N on Mg (5−), 1.86 eV for the N vacancy (3−), 2.72 eV for the N vacancy (4−, spin 1/2), 2.26 eV for N on Mg (3−), 3.32 eV for N on Mg (4−, spin 1/2), 1.74 eV for the N vacancy (2−, spin 1/2), 2.77 eV for the C vacancy (3−, spin 1/2), 1.96 eV for interstitial N (2−, spin 1/2), 4.06 eV for the C vacancy (4−), 4.71 eV for Mg on N (4−, spin 1/2), 4.91 eV for Mg on N (3−), 3.53 eV for N on Mg (2−, spin 1/2), 2.45 eV for the N vacancy (−), 5.25 eV for Mg on N (2−, spin 1/2), 2.72 eV for the Mg vacancy (−, spin 1/2), 2.82 eV for interstitial N (−), 5.59 eV for N on Mg (−) and 6.30 eV for Mg on N (−). Where a defect costs more at a greater charge, by these energies it never takes that charge with the Fermi level in the gap. Around the Mg vacancy (2−), its 6 nearest N (at first 2.20 Å away) move about 0.25 Å outwards.", "HSE06 often falls short in a gap this wide. DD-RSH-CAM, a hybrid whose exact exchange follows the crystal's screening in r²SCAN, puts the band edges 6.7 eV apart, by our DFT code and without spin–orbit coupling. With its edges in place of HSE06's, the same defects would give a p-type limit of 2.18 eV and an n-type limit of 1.55 eV. In our tests on four oxides and nitrides, published n-type limits lay within about 0.2 eV of DD-RSH-CAM's, and three p-type ones between the two hybrids'.", "The N vacancy (3+), the N vacancy (2+), N on Mg (3+), N on Mg (2+), Mg on N (5+) and Mg on N (4+) are left out, since each doesn't hold that charge here, and takes electrons from the valence band or from distant atoms. N on Mg (6−) is left out, since it doesn't hold that charge here, and gives electrons to the conduction band or to distant atoms. Whether a defect holds a charge was tested only in PBEsol or r²SCAN, so a state that is left out might be held with the Fermi level between r²SCAN's band edge and HSE06's. A hole or an electron in a wide orbital that is made of a band's own states is taken to move with that band's edge from r²SCAN to HSE06. The formation energies above include that change, which is 0.53 eV for the Mg vacancy (−, spin 1/2).", "A self-trapped electron in the perfect crystal, which isn't counted here, costs nothing with the Fermi level 0.82 eV below the conduction-band bottom, so by this method it pins the Fermi level there first.", "The remaining notes are on the crystal's structure and ground state.", "Learned potentials relaxed some other structures of this formula and put them higher, and DFT didn't calculate them, so one may still be lower."]}, "run_times": {"this_property": ["Our DFT code, r²SCAN single point (4 atoms, 196 k-points): 2 s on 4 vCPUs (AMD EPYC).", "Our DFT code, HSE06 single point with band energies (4 atoms, 108 k-points, bands at 3 k-points): 5 s on 16 vCPUs (AMD EPYC).", "Our DFT code, r²SCAN single point with band energies (4 atoms, 392 k-points, bands at 4 k-points): 2 s on 4 vCPUs (AMD EPYC).", "Our DFT code, r²SCAN DFPT Γ-point phonons, permittivity and Born charges with their ground state (4 atoms, 196 k-points, 196-point k-mesh for the density and further k-points of its own for the field's response): 5 s on 4 vCPUs (AMD EPYC).", "pydefect, finite-size charge corrections, 103 runs: 1 to 2 s each on 4 vCPUs (AMD EPYC), summing to 3.3 min.", "Our DFT code, r²SCAN DFPT permittivity and Born charges with their ground state (4 atoms, 196 k-points, 196-point k-mesh for the density and further k-points of its own for the field's response): 6 s on 4 vCPUs (AMD EPYC).", "Our DFT code, RPA@r²SCAN dielectric matrix at one q-point with its ground state (4 atoms, 16 k-points, 390 empty bands, 150 eV screening cutoff): 3 s on 4 vCPUs (AMD EPYC).", "Our DFT code, DD-RSH-CAM single point (4 atoms, 108 k-points): 3 s on 16 vCPUs (AMD EPYC).", "Our DFT code, DD-RSH-CAM's screened stand-in single point with band energies (4 atoms, 108 k-points, bands at 3 k-points): 7 s on 16 vCPUs (AMD EPYC).", "Its runs, timed or not, include those on the perfect crystal, and any on an element, but not those behind its hull of competing phases."]}}